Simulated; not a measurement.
{"formula": "TiNi4Pd", "space_group": "F-43m", "property": "magnetic moments under pressure", "method": {"name": "r²SCAN, from cells of slightly less and more volume with the shape and atoms relaxed, at 0 K", "program": "dft", "known_error": "In our tests of r²SCAN on three strongly magnetic metals, the net moment's fall with pressure was within 12% of the measured one in two of them, but three times too small in YFe₂, and in 29 crystals whose d ln m/d ln V was 1 or more, another meta-GGA found no magnetic order in half, and typically differed by a factor of two in the rest."}, "caution": "The crystal's structure or ground state is in some doubt; see the notes after the results.", "values": {"log_moment_slope_with_log_volume": 3.55, "hydrostatic_bulk_modulus_GPa": 206}, "structure": {"cell": {"a": 6.602}, "sites": [["Ti", "4a", 0, 0, 0], ["Ni", "16e", 0.6247, 0.6247, 0.6247], ["Pd", "4c", 0.25, 0.25, 0.25]], "relaxed_in": "r²SCAN", "starting_structure": "a calculated one from the Alexandria database"}, "ground_state": {"method": "r²SCAN", "program": "dft", "energy_above_hull_meV_per_atom": 44, "magnetic_order": "ferrimagnetic", "kind_of_order_is_decided_in_this_method": false}, "notes_on_the_results": {"notes": ["With 2% less and more volume (steps of 0.02 in ln V), and the shape and atoms relaxed, in the same magnetic order, the pressure changes by +4.30 and −3.94 GPa, which is a bulk modulus of 206 GPa.", "The integral of the spin density's size, which is 0.35 μB per atom, changes by −8.15% when squeezed and by +6.05% when stretched, so d ln m/d ln V is 3.55. The net moment changes by −0.065 and +0.034 μB per formula unit.", "The remaining notes are on the crystal's structure and ground state.", "The magnetic order is undecided, since the lowest states are too close to rank with confidence. DFT often gives a metal weak moments that the real one lacks, so this one's may not be real."]}, "run_times": {"this_property": ["r²SCAN relaxation in a fixed cell, 3 runs (6 atoms, 11×11×11 k-mesh, spin-polarised): from 10 s (2 steps) to 13 s (3 steps) on 16 vCPUs (AMD EPYC), summing to 33 s."]}}